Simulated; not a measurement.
{"formula": "Cs2Au2ThSe4", "space_group": "C2/m", "property": "Mössbauer parameters", "of": {"nucleus": "197Au"}, "method": {"name": "r²SCAN+rVV10", "program": "dft", "known_error": "Those of linear gold(I) were 11 to 38% too small, and those of square-planar gold(III) up to 1.9 mm/s off, most of all where the measured one is near zero."}, "notes": ["Spin–orbit coupling is left out, which can move the gradients at and beside Au and Th. In our tests it moved some heavy elements' by next to nothing, and Bi's in Bi₂Se₃ by over half.", "The remaining notes are on the crystal's structure and ground state.", "The gap in r²SCAN+rVV10 is typically 20 to 30% too narrow, by our tests."], "caution": "The crystal's structure or ground state is in some doubt; see the notes after the results.", "structure": {"cell": {"a": 16.021, "b": 4.357, "c": 8.287, "beta": 108.5}, "sites": [["Cs", "4i", 0.1399, 0, 0.5835], ["Au", "4i", 0.344, 0, 1.0025], ["Th", "2a", 0, 0, 0], ["Se", "4i", 0.193, 0, 0.1729], ["Se", "4i", 0.5066, 0, 0.758]], "relaxed_in": "r²SCAN+rVV10", "starting_structure": "a calculated one from the Alexandria database"}, "values": {"sites": {"Au": {"isomer_shift_mm_per_s": null, "quadrupole_splitting_mm_per_s": 3.4, "Vzz_1e21_V_per_m2": 31.8, "asymmetry": 0.23, "Vzz_axis": "at 73° to its shortest bond (to Se)"}}}, "ground_state": {"method": "r²SCAN+rVV10", "program": "dft", "energy_above_hull_meV_per_atom": 59, "magnetic_order": "none"}, "notes_on_the_results": {"notes": ["The parameters are for atoms at rest. Velocities are for the γ ray of 77.3 keV. The splitting has the sign of eQVzz, for the ground level's tabulated quadrupole moment Q of +547 mb (Stone, IAEA, INDC(NDS)-0833, 2021).", "At Au the isomer shift comes out as −0.50 mm/s.", "By Löwdin's projections in the DFT code, Au's d orbitals hold 9.71 electrons, and dxy + dx²−y² − (dxz + dyz)/2 − dz² is −0.03, with z along the axis of Vzz. These counts move charge from anions to cations, so they compare only between sites with like neighbours, and to about 0.03 electron. A positive imbalance makes Vzz more positive, but uneven p orbitals, which aren't counted, often outweigh it.", "The isomer shift is against a source in Pt, from the density at the nucleus by a straight line that is fitted to the measured shifts of 12 sites. It misses those by nearly a fifth of their range, so the shift isn't given as a value.", "The remaining notes are on the crystal's structure and ground state.", "The crystal's relaxation moved far from the starting structure."]}, "run_times": {"this_property": ["r²SCAN+rVV10 single point with electric field gradients (9 atoms, 144 k-points): 61 s on 4 vCPUs (Intel Xeon).", "r²SCAN+rVV10 single point (9 atoms, 144 k-points): 56 s on 4 vCPUs (Intel Xeon).", "Together these used 7.8 vCPU-minutes."]}}